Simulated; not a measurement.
{"formula": "Tl2Ga2Sb2O7", "space_group": "P-3m1", "property": "effective masses", "method": {"name": "r²SCAN without spin–orbit coupling or phonons, as the bare bands' conductivity masses, averaged over each edge's carriers at 300 K", "program": "The DFT code and BoltzTraP2 26.3.1", "known_error": "We have no test on bands as narrow as its holes', whose masses depend strongly on the functional, and whose real carriers often hop as small polarons, while in our tests the electrons' masses of 12 semiconductors were 8% off HSE06's."}, "notes": ["A carrier's mass is the harmonic mean over directions.", "The distance to the next band is the least at one k-point, among the states within 0.1 eV of the edge.", "Spin–orbit coupling on its heavy atoms can change the masses markedly.", "Coordinates of k are in the reciprocal axes of the conventional cell.", "The remaining notes are on the crystal's structure and ground state.", "The gap in r²SCAN is typically 20 to 30% too narrow, by our tests."], "caution": "Some of these results are doubtful; see the notes after them.", "values": {"electron_mass_mₑ": 0.61, "electron_masses_by_direction_mₑ": {"in the ab plane": 0.59, "along c": 0.64}, "electron_density_of_states_mass_mₑ": 0.95, "effective_density_of_conduction_states_at_300_K_per_cm3": 2.3e+19, "conduction_bottom_at": "K", "distance_to_the_next_conduction_band_eV": 0.92, "hole_mass_mₑ": 6.5, "hole_masses_by_direction_mₑ": {"in the ab plane": 6.6, "along c": 6.3}, "hole_density_of_states_mass_mₑ": 17, "effective_density_of_valence_states_at_300_K_per_cm3": 1.7e+21, "valence_top_at": "near k = (0.02, 0.42, 0.24)", "distance_to_the_next_valence_band_eV": 0.0}, "structure": {"cell": {"a": 5.778, "c": 8.444}, "sites": [["Tl", "2d", "1/3", "2/3", 0.4098], ["Ga", "2c", 0, 0, 0.2114], ["Sb", "2d", "1/3", "2/3", 0.8398], ["O", "1a", 0, 0, 0], ["O", "6i", 0.1721, 0.8279, 0.7091]], "relaxed_in": "r²SCAN", "starting_structure": "a calculated one, made by putting other elements into a structure from the Materials Project or the Crystallography Open Database and relaxing it with the learned potential PET-OMat"}, "ground_state": {"method": "r²SCAN", "program": "dft", "energy_above_hull_meV_per_atom": 25, "magnetic_order": "none"}, "notes_on_the_results": {"notes": ["HSE06 puts the valence top at M, so the holes' masses may differ from these."]}, "run_times": {"this_property": ["r²SCAN single point with band energies, 3 runs (13 atoms, 48 k-points): from 6 s (bands at 1 k-point) to 9 s (bands at 31 k-points) on 4 vCPUs (Intel Xeon), summing to 22 s.", "r²SCAN single point with band energies, 4 runs (13 atoms, 48 k-points): from 10 s (bands at 155 k-points) to 22 s (bands at 320 k-points) on 16 vCPUs (Intel Xeon), summing to 62 s.", "BoltzTraP2, band interpolation and Boltzmann transport (13 atoms, 5 bands, 361 irreducible k-points): 21 s on 4 vCPUs (AMD EPYC).", "Together these used 19 vCPU-minutes."]}}